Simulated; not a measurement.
{"formula": "Na9U3Si4O20F2", "space_group": "P2/m", "property": "electric field gradients and quadrupole couplings", "method": {"name": "r²SCAN+U (U = 1 eV on uranium)", "program": "dft", "known_error": "In our tests on 74 crystals, none a known magnet or with a U, 83 quadrupole couplings lay typically 10% from the measured ones, but small ones can be far off, and in four salts with nearly degenerate d orbitals Fe's Mössbauer splittings were mostly 1.6 to 3 times too large."}, "notes": ["The gradients are for atoms at rest. Vzz is the tensor's principal value of largest size. A coupling is the size of eQVzz/h, for the isotope's tabulated quadrupole moment Q (Stone, IAEA, INDC(NDS)-0833, 2021). A site's number counts its element's sites in the structure's order.", "Spin–orbit coupling is left out, which can move the gradients at and beside U. In our tests it moved some heavy elements' by next to nothing, and Bi's in Bi₂Se₃ by over half.", "The gradients are those of the magnetic state, whose order, uneven filling of the orbitals or slight distortion can give a site a gradient or an asymmetry that the structure's symmetry forbids. Where it makes a site's atoms differ, the largest is given. An NQR line leaves out the hyperfine field of that order, which would split it.", "The remaining notes are on the crystal's structure and ground state.", "The ground state's moments on uranium are the spins alone, without the orbital moments that spin–orbit coupling brings. The real moments on uranium, and their order, may be quite different, or they may vanish.", "The ground state's band edges weren't searched for again with spin–orbit coupling, so its gap with that may be too wide. The ground state's two gaps alone don't show whether spin–orbit coupling has inverted the bands.", "In our tests on UO₂, CeO₂ and CeF₃, the gap in r²SCAN+U was about 1 to 3 eV too narrow (against the measured gaps in Chen and Kaltsoyannis, J. Phys. Chem. C 126, 11426, 2022; Lukens et al., Chemical Science, 2023; and Itoh et al., Journal of Luminescence, 2009).", "With spin–orbit coupling a gap in r²SCAN+U is usually too narrow, unless the bands are inverted, so it needn't be nearer the real one than the gap without.", "r²SCAN+U can choose the wrong magnetic order, or give one to a crystal that really has none."], "caution": "Some of these results are doubtful; see the notes after them.", "structure": {"cell": {"a": 5.866, "b": 7.391, "c": 11.81, "beta": 95.09}, "sites": [["Na", "1a", 0, 0, 0], ["Na", "2j", 0.5, 0.248, 0], ["Na", "2k", 0, 0.2727, 0.5], ["Na", "2l", 0.5, 0.274, 0.5], ["Na", "2n", 0.2826, 0.5, 0.721], ["U", "1b", 0, 0.5, 0], ["U", "2m", 0.2877, 0, 0.713], ["Si", "4o", 0.2022, 0.2828, 0.2366], ["O", "2m", 0.2638, 0, 0.5544], ["O", "2m", 0.3153, 0, 0.8706], ["O", "2n", 0.194, 0.5, 0.2597], ["O", "2n", 0.2612, 0.5, 0.9137], ["O", "4o", 0.0115, 0.206, 0.6984], ["O", "4o", 0.1745, 0.2517, 0.1013], ["O", "4o", 0.4481, 0.2158, 0.297], ["F", "2n", 0.2555, 0.5, 0.5334]], "relaxed_in": "r²SCAN+U (U = 1 eV on uranium)", "starting_structure": "a measured one from the Crystallography Open Database"}, "values": {"sites": {"Na1": {"Vzz_1e21_V_per_m2": 1.03, "asymmetry": 0.85, "Vzz_axis": "towards a neighbouring O", "isotope": "23Na", "quadrupole_coupling_size_MHz": 2.58, "highest_NQR_line_MHz": 1.44}, "Na2": {"Vzz_1e21_V_per_m2": -1.35, "asymmetry": 0.31, "Vzz_axis": "towards a neighbouring O", "isotope": "23Na", "quadrupole_coupling_size_MHz": 3.41, "highest_NQR_line_MHz": 1.73}, "Na3": {"Vzz_1e21_V_per_m2": 1.26, "asymmetry": 0.01, "Vzz_axis": "at 52° to its shortest bond (to F)", "isotope": "23Na", "quadrupole_coupling_size_MHz": 3.18, "highest_NQR_line_MHz": 1.59}, "Na4": {"Vzz_1e21_V_per_m2": 1.21, "asymmetry": 0.21, "Vzz_axis": "at 53° to its shortest bond (to F)", "isotope": "23Na", "quadrupole_coupling_size_MHz": 3.05, "highest_NQR_line_MHz": 1.54}, "Na5": {"Vzz_1e21_V_per_m2": -2.07, "asymmetry": 0.17, "Vzz_axis": "along c (along its bonds to F and O)", "isotope": "23Na", "quadrupole_coupling_size_MHz": 5.22, "highest_NQR_line_MHz": 2.62}, "U1": {"Vzz_1e21_V_per_m2": null}, "U2": {"Vzz_1e21_V_per_m2": null}, "Si": {"Vzz_1e21_V_per_m2": 2.58, "asymmetry": 0.52}, "O1": {"Vzz_1e21_V_per_m2": 2.22, "asymmetry": 0.78, "isotope": "17O", "quadrupole_coupling_size_MHz": 1.37, "highest_NQR_line_MHz": 0.376}, "O2": {"Vzz_1e21_V_per_m2": 2.44, "asymmetry": 0.19, "isotope": "17O", "quadrupole_coupling_size_MHz": 1.51, "highest_NQR_line_MHz": 0.45}, "O3": {"Vzz_1e21_V_per_m2": 8.26, "asymmetry": 0.07, "isotope": "17O", "quadrupole_coupling_size_MHz": 5.12, "highest_NQR_line_MHz": 1.53}, "O4": {"Vzz_1e21_V_per_m2": 1.1, "asymmetry": 0.18, "isotope": "17O", "quadrupole_coupling_size_MHz": 0.68, "highest_NQR_line_MHz": 0.203}, "O5": {"Vzz_1e21_V_per_m2": 4.89, "asymmetry": 0.34, "isotope": "17O", "quadrupole_coupling_size_MHz": 3.03, "highest_NQR_line_MHz": 0.889}, "O6": {"Vzz_1e21_V_per_m2": 4.13, "asymmetry": 0.52, "isotope": "17O", "quadrupole_coupling_size_MHz": 2.56, "highest_NQR_line_MHz": 0.733}, "O7": {"Vzz_1e21_V_per_m2": 4.82, "asymmetry": 0.43, "isotope": "17O", "quadrupole_coupling_size_MHz": 2.98, "highest_NQR_line_MHz": 0.866}, "F": {"Vzz_1e21_V_per_m2": 1.95, "asymmetry": 0.15}}}, "ground_state": {"method": "r²SCAN+U", "program": "dft", "energy_above_hull_meV_per_atom": 0, "magnetic_order": "ferromagnetic", "kind_of_order_is_decided_in_this_method": false}, "notes_on_the_results": {"notes": ["In 10²¹ V/m², Vzz comes out as +37.9 (asymmetry 0.78) at U1 and +71.6 (asymmetry 0.34) at U2. That isn't given as a value, since the f shell may be partly filled, and this calculation can't be relied on for which of its orbitals are filled.", "Where the asymmetry is near 1, Vzz's sign and axis say little.", "The remaining notes are on the crystal's structure and ground state.", "The crystal's relaxation began in space group P-1 with 38 atoms in the primitive cell, and ended within 0.03 Å of the higher symmetry of space group P2/m.", "The magnetic order is undecided, since the lowest states are too close to rank with confidence.", "The electrons with a U may settle in several states, and this is the lowest that a search found in this cell."]}, "run_times": {"this_property": ["r²SCAN+U single point with electric field gradients (38 atoms, 96 k-points, spin-polarised): 2.0 min on 16 vCPUs (AMD EPYC)."]}}